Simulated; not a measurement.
{"formula": "ScFe2", "space_group": "P6_3/mmc", "property": "relaxed structure and ground state", "method": {"name": "B3LYP", "program": "dft", "in_general": "The crystal is relaxed with density functional theory in a plane-wave PAW code, using B3LYP, a hybrid functional that was fitted to molecules, with a fifth of exact exchange, with spin. DFT starts from a learned potential's guess (PET-MAD or PET-OMat) where that lies near the starting structure, and from the starting structure too where the guess goes far. A few collinear magnetic orders are tried wherever a moment survives, and the relaxation keeps the starting symmetry unless such an order lowers it. All this is at 0 K, for perfectly ordered crystals, without zero-point energy, spin–orbit coupling, a Hubbard U or long-range dispersion forces. Here r²SCAN relaxes each crystal first and searches its magnetic orders. B3LYP then relaxes it again on a coarser k-mesh, and its energy is corrected to the usual mesh by the change that r²SCAN shows between the two. In HSE06, where we tested it, that leaves an error of about 2 meV per atom in an insulator, and up to 20 in a metal. Where both functionals give a crystal no moments and a gap of over 0.15 eV, and r²SCAN shows that the coarser mesh displaces its structure, that is corrected in the same way.", "caveats": ["In a magnetic alloy or element, B3LYP has several states of the d orbitals, and one of lower symmetry may lie below this one. In our tests in HSE06 one did in four of eight such metals, by 0.04 to 0.21 eV per atom."]}, "notes": ["B3LYP began from r²SCAN's result, and ran on a coarser k-mesh. Its energy is corrected to the usual mesh by the change that r²SCAN shows between the two, which in a metal leaves it uncertain by 5 to 20 meV per atom."], "values": {"volume_Å3_per_atom": 15.57, "density_g_per_cm3": 5.57, "formation_energy_eV_per_atom": -0.127, "band_gap_eV": 0.0, "magnetic_order": "ferrimagnetic", "net_spin_moment_μB_per_formula_unit": 3.9, "largest_atomic_spin_moment_μB": 2.81}, "structure": {"cell": {"a": 5.141, "c": 8.164}, "sites": [["Sc", "4f", "1/3", "2/3", 0.0609], ["Fe", "2a", 0, 0, 0], ["Fe", "6h", 0.8346, 0.6692, 0.25]], "relaxed_in": "B3LYP", "starting_structure": "a calculated one from the Materials Project", "before_relaxation": {"space_group": "P6_3/mmc", "cell": {"a": 4.988, "c": 8.138}, "sites": [["Sc", "4f", "1/3", "2/3", 0.0633], ["Fe", "2a", 0, 0, 0], ["Fe", "6h", 0.8331, 0.6662, 0.25]]}}, "notes_on_the_results": {"notes": ["Relaxed ScFe₂: space group P6_3/mmc, 12 atoms in the primitive cell, 15.57 Å³ per atom, 5.57 g/cm³", "Neighbours: Sc has 12 Fe (3 at 2.95, 6 at 3.00 and 3 at 3.01 Å) and 4 Sc (1 at 3.09 and 3 at 3.13 Å). Fe1 has 6 Fe at 2.52 Å and 6 Sc at 3.01 Å [icosahedron]. Fe2 has 6 Fe (2 at 2.52, 2 at 2.55 and 2 at 2.59 Å) and 6 Sc (2 at 2.95 and 4 at 3.00 Å) [icosahedron].", "Formation energy: −0.127 eV per atom, from hcp Sc (space group P6_3/mmc, ferromagnetic in the lowest state that our search found in B3LYP, unlike the real metal) and ferromagnetic bcc Fe (space group Im-3m).", "Magnetism: ferrimagnetic, with a net moment of 3.90 μB per formula unit (μ₀M = 0.974 T). The moments within atomic spheres, whose radii are about 0.4 of each atom's shortest bond and so grow with it, are Sc −0.77, Fe1 2.71, Fe2 2.81 μB. This order is the lowest that a search in r²SCAN found from 12 collinear starts. In r²SCAN itself, the best order whose large Fe spins aren't parallel lies 102 meV per Fe above the state whose large Fe spins are parallel.", "A second start, with a U on the open shells, didn't converge in at least one of the states that were compared. So a lower state may have been missed, which can lie 0.2 eV per atom below this one. In a magnetic alloy or element, B3LYP has several states of the d orbitals, and one of lower symmetry may lie below this one. In our tests in HSE06 one did in four of eight such metals, by 0.04 to 0.21 eV per atom.", "r²SCAN had relaxed the crystal to 14.61 Å³ per atom.", "Band gap (B3LYP): none, so it is a metal."]}, "run_times": {"this_calculation": ["r²SCAN single point, 3 runs (12 atoms, spin-polarised): from 24 s (75 k-points) to 80 s (245 k-points, light settings) on 4 vCPUs (AMD EPYC), summing to 2.2 min.", "r²SCAN relaxation, 3 runs (spin-polarised): from 18 s (12 atoms, 320 k-points, 6 steps) to 40 s (24 atoms, 128 k-points, 7 steps) on 16 vCPUs (AMD EPYC), summing to 91 s.", "r²SCAN single point, 5 runs (12 atoms): from 14 s (108 k-points, spin-polarised) to 45 s (245 k-points, spin-polarised, light settings) on 4 vCPUs, summing to 2.3 min.", "r²SCAN single point, 12 runs (spin-polarised): from 8 s (12 atoms, 600 k-points) to 64 s (24 atoms, 250 k-points) on 16 vCPUs, summing to 6.2 min.", "B3LYP single point (12 atoms, 108 k-points, spin-polarised): 9.1 min on 16 vCPUs (Intel Xeon).", "B3LYP single point, 2 runs (24 atoms, 54 k-points, spin-polarised): 24 to 29 min each on 32 vCPUs (AMD EPYC).", "B3LYP single point, with its SCF unconverged, 2 runs (12 atoms, 108 k-points, spin-polarised): 74 to 90 s each on 16 vCPUs (AMD EPYC).", "B3LYP relaxation (12 atoms, 108 k-points, spin-polarised, 6 steps): 34 min on 16 vCPUs (AMD EPYC).", "B3LYP relaxation (24 atoms, 54 k-points, spin-polarised, 6 steps): 61 min on 32 vCPUs (AMD EPYC).", "Together these used 75 vCPU-hours."]}}